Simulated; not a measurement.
{"formula": "BeZnSi2P4", "space_group": "I-4", "property": "point defect", "of": {"defect": "Be vacancy"}, "method": {"name": "HSE06 supercell at one k-point, with the atoms held where r²SCAN left them after a search in PBEsol, and corrected for its size", "program": "VASP 6.6.1, with our DFT code for the band gap and the permittivities, and pydefect 0.10.1 for the correction", "known_error": "This sort of defect wasn't checked systematically, but donors' levels deeper than 0.1 eV were 0.3 eV from measured ones on average, and anion vacancies' 0.5 eV."}, "notes": ["Charges from +2 to −2 were calculated, in a supercell of 48 atoms whose images lie 9.8 Å apart. There, at one mean-value k-point, away from Γ, VASP relaxed 25 defect structures with PBEsol, and then, with r²SCAN, the best at each charge that the defect held. A relaxation stops, often at its first step in the second functional, once it is predicted to gain under 4 meV more in the first or 8 meV in the second, and that gain is counted. One that runs out of steps may have up to 50 meV left. The size correction (after Kumagai and Oba) uses a static permittivity of 10.5 to 10.8 by axis.", "At a charge of 0 or above, the vacancy's holes can bond the anions around it in many ways. So further starting structures brought those anions together, or moved one towards the empty site. The most promising new structures, if any, were also relaxed in r²SCAN, and count where it finds them clearly lower. A still lower one isn't ruled out.", "The remaining notes are on the crystal's structure and ground state.", "The gap in r²SCAN is typically 20 to 30% too narrow, by our tests."], "caution": "Some of these results are doubtful; see the notes after them.", "structure": {"cell": {"a": 5.242, "c": 10.356}, "sites": [["Be", "2a", 0, 0, 0], ["Zn", "2c", 0, 0.5, 0.25], ["Si", "2b", 0, 0, 0.5], ["Si", "2d", 0, 0.5, 0.75], ["P", "8g", 0.2372, 0.2519, 0.8803]], "relaxed_in": "r²SCAN", "starting_structure": "a calculated one from the Open Quantum Materials Database"}, "values": {"host_band_gap_eV": 1.97, "stable_charges": [2, 0, -1, -2], "further_charges_may_be_stable": true, "transition_levels": [{"charges": "+2/0", "above_valence_band_eV": 0.4, "below_conduction_band_eV": 1.57}, {"charges": "0/-1", "above_valence_band_eV": null, "below_conduction_band_eV": null}, {"charges": "-1/-2", "above_valence_band_eV": null, "below_conduction_band_eV": null}]}, "ground_state": {"method": "r²SCAN", "program": "our DFT code", "energy_above_hull_meV_per_atom": 10, "magnetic_order": "none"}, "notes_on_the_results": {"notes": ["VASP then ran HSE06 on five of the defect's structures and on the perfect cell, with the atoms held. Those are the states that were stable in r²SCAN or might become so, and the hybrid hasn't tested any other charge. The valence-band top is the perfect cell's highest level, moved by r²SCAN's step from its k-point to the true top, and the gap of 2.0 eV is HSE06's by our DFT code.", "A carrier is widely spread in the hybrid. In so small a cell its exchange with itself and the size correction then make its level too deep, so that isn't settled. In our tests such acceptors came out 0.15 to 0.35 eV deeper than measured.", "As the Fermi level rises through the gap, the defect's charge goes from +2 to 0, then −1, then −2. (+2/0) lies 0.40 eV above the valence-band top and 1.57 eV below the conduction-band bottom. It takes more than one electron at once (negative U), and there the charge +1 lies 0.32 eV higher. (0/−1) isn't settled, and came out 0.54 eV above the valence-band top and 1.43 eV below the conduction-band bottom. (−1/−2) isn't settled, and came out 0.89 eV above the valence-band top and 1.08 eV below the conduction-band bottom.", "Counting from the valence-band top, the study from r²SCAN's energies, in the same gap, has (+2/−1) at 0.49 eV; (−1/−2) at 0.69 eV.", "At a charge of −2, its 4 nearest P (at first 2.20 Å away) move about 0.05 Å inwards. At a charge of −1, with one unpaired electron and 35% of the atoms' spin on one P, its 4 nearest P (at first 2.20 Å away) move about 0.05 Å inwards. At a charge of 0, with two unpaired electrons and 54% of the atoms' spin on three P, its 4 nearest P (at first 2.20 Å away) move by under 0.05 Å on average. At a charge of +2, one P atom nearby moves 2.1 Å, into the empty site, and then has 3 P at 2.21 to 2.28 Å.", "At a charge of 0 and −1 a carrier has a wide orbital, which in so small a cell gains up to 0.15 eV too much by exchange with itself, so it may be bound that much less.", "Each charge's spin was chosen at a k-point that splits degenerate levels, and in PBEsol unless another came close there, so a higher one may be the true one. At a charge of +2 it has in effect become P on Be's site beside a vacancy of P. No barrier to that change was calculated, so a plain vacancy may persist, with other levels. Only the nearest neighbours are listed, so longer bonds may be left out.", "The study in r²SCAN has these doubts, which the hybrid hasn't tested. With the Fermi level at the valence-band top, Si on Be's site and a distant vacancy of Si together cost 1.4 eV less, so there this vacancy may turn into such a pair."]}, "run_times": {"this_property": ["Our DFT code, r²SCAN single point (8 atoms, 75 k-points): 6 s on 4 vCPUs (AMD EPYC).", "Our DFT code, HSE06 single point with band energies (8 atoms, 75 k-points, bands at 4 k-points): 61 s on 16 vCPUs (AMD EPYC).", "Our DFT code, r²SCAN single point with band energies (8 atoms, 128 k-points, bands at 4 k-points): 9 s on 4 vCPUs (AMD EPYC).", "Our DFT code, r²SCAN DFPT Γ-point phonons, permittivity and Born charges with their ground state (8 atoms, 5×5×5 k-mesh, further k-points of its own for the field's response): 15 s on 16 vCPUs (AMD EPYC).", "pydefect, finite-size charge corrections, 25 runs: 2 to 3 s each on 4 vCPUs (AMD EPYC), summing to 58 s.", "Its runs, timed or not, include those on the perfect crystal, and the semilocal search for the defect's structures."]}}